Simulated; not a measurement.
{"formula": "C30H10Eu4O26", "space_group": "P-1", "property": "relaxed structure and formation energy", "method": {"name": "r²SCAN+rVV10", "program": "dft", "known_error": "On molecular and organic crystals with hydrogen in our tests, none with a Hubbard U, it put 14 formation energies 0.1 eV per atom below their measured enthalpies, and made volumes 5% too small, on average. Its competing phases and elements may have used any of our builds. Put on one zero, their energies agreed within 0.13 meV per atom in nine of ten, but about one magnetic run in fifty ended in another state."}, "notes": ["The hull is built from a list of measured and predicted phases of these elements, in the same method. Most of those were relaxed by a learned potential and then loosely by DFT, which in a few left the potential's cell as it was.", "The formula unit of a net moment is Eu₂H₅C₁₅O₁₃.", "An organic compound can lie far above the hull and still keep, since its bonds change only over high barriers.", "The groups are judged by their atoms' distances, and leave out bonds to metals.", "A label such as Eu1 counts that element's sites, in the structure's order.", "Our list of phases has no other structure of this formula, so none was compared.", "r²SCAN puts Eu's filled 4f levels too high, which narrows the gap of a compound of divalent Eu or closes it, and its volume can be 5% too small. It also binds trivalent Eu too weakly, by about 0.6 eV for each Eu atom beyond its usual error, in our test against measurement.", "Beside the open 4f shell of trivalent Ce, Eu or Yb, the gap in r²SCAN+rVV10 usually opens at the 4f levels, and was 4 to 8 times too narrow in our tests on five oxides.", "r²SCAN+rVV10 can choose the wrong magnetic order, or give one to a crystal that really has none."], "caution": "Some of these results are doubtful; see the notes after them.", "structure": {"cell": {"a": 7.444, "b": 10.309, "c": 11.467, "alpha": 111.25, "beta": 92.76, "gamma": 111}, "sites": [["Eu", "2i", 0.1986, 0.4144, 0.4403], ["Eu", "2i", 0.2442, 0.1008, 0.1352], ["H", "2i", 0.0891, 0.9335, 0.7458], ["H", "2i", 0.1647, 0.8358, 0.7943], ["H", "2i", 0.1632, 0.3337, 0.7542], ["H", "2i", 0.1713, 0.9927, 0.4473], ["H", "2i", 0.3412, 0.7008, 0.2038], ["C", "2i", 0.0704, 0.1932, 0.9108], ["C", "2i", 0.1434, 0.7597, 0.4973], ["C", "2i", 0.1743, 0.3599, 0.9488], ["C", "2i", 0.2095, 0.4139, 0.8535], ["C", "2i", 0.1998, 0.4267, 0.1903], ["C", "2i", 0.2248, 0.4652, 0.0767], ["C", "2i", 0.2995, 0.5688, 0.8818], ["C", "2i", 0.3077, 0.6198, 0.1052], ["C", "2i", 0.3159, 0.9956, 0.4697], ["C", "2i", 0.3277, 0.6179, 0.7734], ["C", "2i", 0.3307, 0.8757, 0.4927], ["C", "2i", 0.3511, 0.6732, 0.01], ["C", "2i", 0.4358, 0.24, 0.4574], ["C", "2i", 0.4526, 0.8436, 0.0592], ["C", "2i", 0.4816, 0.1196, 0.4774], ["O", "2i", -0.015, 0.8968, 0.2039], ["O", "2i", 0.0097, 0.2168, 0.5106], ["O", "2i", 0.0301, 0.1441, -0.0005], ["O", "2i", 0.0479, 0.8358, 0.7523], ["O", "2i", 0.093, 0.4703, 0.2614], ["O", "2i", 0.1413, 0.6467, 0.5197], ["O", "2i", 0.2751, 0.5167, 0.6625], ["O", "2i", 0.2998, 0.1974, 0.364], ["O", "2i", 0.3038, 0.3633, 0.2196], ["O", "2i", 0.3739, 0.096, 0.9543], ["O", "2i", 0.363, 0.9167, 0.1242], ["O", "2i", 0.4035, 0.7598, 0.8], ["O", "2i", 0.4904, 0.6238, 0.4626]], "relaxed_in": "r²SCAN+rVV10", "before_relaxation": {"source": "a measured one from the Crystallography Open Database", "space_group": "P-1", "cell": {"a": 7.521, "b": 10.302, "c": 11.485, "alpha": 111.17, "beta": 92.78, "gamma": 111.02}, "sites": [["Eu", "2i", 0.1957, 0.4143, 0.4409], ["Eu", "2i", 0.2453, 0.1012, 0.1364], ["H", "2i", 0.077, 0.909, 0.739], ["H", "2i", 0.129, 0.833, 0.778], ["H", "2i", 0.1591, 0.3398, 0.7679], ["H", "2i", 0.1928, 0.994, 0.4493], ["H", "2i", 0.3462, 0.692, 0.1916], ["C", "2i", 0.059, 0.1932, 0.9153], ["C", "2i", 0.1433, 0.7606, 0.4979], ["C", "2i", 0.1675, 0.3592, 0.951], ["C", "2i", 0.2014, 0.4113, 0.8543], ["C", "2i", 0.201, 0.4273, 0.1921], ["C", "2i", 0.2245, 0.4656, 0.0784], ["C", "2i", 0.2963, 0.5663, 0.8815], ["C", "2i", 0.3126, 0.62, 0.1056], ["C", "2i", 0.3179, 0.9962, 0.4702], ["C", "2i", 0.3269, 0.6154, 0.7722], ["C", "2i", 0.3319, 0.8762, 0.4939], ["C", "2i", 0.3524, 0.6712, 0.0093], ["C", "2i", 0.4369, 0.2397, 0.4552], ["C", "2i", 0.459, 0.8423, 0.0554], ["C", "2i", 0.4827, 0.1196, 0.4764], ["O", "2i", 0.0053, 0.8975, 0.1986], ["O", "2i", 0.0061, 0.2137, 0.5096], ["O", "2i", 0.0234, 0.1444, 0.0044], ["O", "2i", 0.0452, 0.8365, 0.7513], ["O", "2i", 0.0961, 0.471, 0.2639], ["O", "2i", 0.1387, 0.6457, 0.5197], ["O", "2i", 0.2733, 0.5138, 0.6618], ["O", "2i", 0.3002, 0.1968, 0.3632], ["O", "2i", 0.3033, 0.3631, 0.2211], ["O", "2i", 0.3667, 0.1036, 0.9546], ["O", "2i", 0.3703, 0.9191, 0.1135], ["O", "2i", 0.4058, 0.7571, 0.7993], ["O", "2i", 0.4881, 0.6228, 0.4662]]}}, "values": {"formation_energy_eV_per_atom": -1.062, "energy_above_hull_meV_per_atom": 142, "cohesive_energy_eV_per_atom": 5.89, "band_gap_eV": 0.21, "gap_is_direct": true, "least_direct_gap_eV": 0.21, "density_g_per_cm3": 3.09, "volume_Å3_per_atom": 10.71, "magnetic_order": "ferromagnetic", "kind_of_order_is_decided_in_this_method": false, "net_moment_μB_per_formula_unit": 12.0, "covalent_groups_of_non_metals_per_formula_unit": {"H2O": 2, "C10H2O8": 3}, "dimensions_of_bonding": 3, "is_polar": false, "nearest_neighbours_Å": {"H–O": 0.97, "H–C": 1.08, "C–O": 1.25, "C–C": 1.39, "Eu–O": 2.32}, "neighbours": {"Eu1": "10 O at 2.33 to 2.73 Å", "Eu2": "9 O at 2.32 to 2.74 Å", "H1": "1 O at 0.97 Å, facing 1 O at 1.92 Å (O–H···O 138°)", "H2": "1 O at 0.97 Å, facing 1 O at 2.19 Å (O–H···O 154°)", "H3, H4 and H5": "1 C at 1.08 Å", "C1, C2, C5, C10, C13 and C14": "2 O at 1.25 to 1.29 Å (120 to 124° apart) and 1 C at 1.49 to 1.50 Å", "C3, C6, C7, C11, C12 and C15": "3 C at 1.39 to 1.50 Å", "C4, C8 and C9": "1 H at 1.08 Å and 2 C at 1.39 Å (C–C–C 121 to 122°)", "O1, O2, O5 and O12": "1 C at 1.25 to 1.27 Å and 1 Eu at 2.42 to 2.68 Å", "O3, O6, O8 and O9": "1 C at 1.27 to 1.29 Å and 2 Eu at 2.38 to 2.61 Å", "O4": "2 H at 0.97 Å (106° apart) and 2 Eu at 2.64 and 2.74 Å (Eu–O–Eu 94°)", "O7, O10 and O11": "1 C at 1.25 to 1.26 Å and 1 Eu at 2.32 to 2.33 Å", "O13": "1 C at 1.26 Å and 2 Eu at 2.37 and 2.73 Å"}, "shortest_distances_of_other_pairs_Å": {"Eu–C": 2.84, "Eu–Eu": 3.94}, "lowest_mixture_of_other_formulas": [{"formula": "Eu2(CO3)3", "space_group": "C2", "share_of_atoms": 0.4, "formation_energy_eV_per_atom": -2.217, "structure_is_by_analogy": true}, {"formula": "C", "share_of_atoms": 0.321}, {"formula": "H2O", "space_group": "R-3", "share_of_atoms": 0.214, "formation_energy_eV_per_atom": -1.067, "structure_is_from": "the Materials Project"}, {"formula": "CO2", "space_group": "Pa-3", "share_of_atoms": 0.064, "formation_energy_eV_per_atom": -1.384, "structure_is_from": "the Materials Project"}], "energy_above_that_mixture_meV_per_atom": 142}, "measured": ["Measured at 150 K: a = 7.521 Å, b = 10.302 Å, c = 11.485 Å, α = 111.17°, β = 92.78° and γ = 111.02° (Lahoud et al., Journal of Solid State Chemistry, 2017; COD 1560397). The relaxed volume is 1.1% smaller. In the measured cell, the relaxed fractional coordinates put every atom but H within 0.17 Å of its measured place, and every H within 0.31 Å. A measured place of H is often rough, above all where it was found with X-rays, which hardly see H and put it too near the atom that it is bonded to."], "notes_on_the_results": {"notes": ["DFT reaches this structure both by itself and after a learned potential has taken the relaxation's first steps. No distortion of lower symmetry was looked for, except any that an order of spins or orbitals brings, so the crystal may be unstable against one.", "Another state ties with parallel spins, which are shown by convention.", "The lowest orders that were compared lie within 1 meV per magnetic atom of each other, so in this method the crystal would order only below about 10 K, if at all, unless other pairs of spins couple more strongly.", "Through its 10 O, Eu1 shares a face with 1 Eu, and edges with 2 Eu. Through its 9 O, Eu2 shares a face with 1 Eu, and an edge with 1 Eu. That count leaves out C.", "The formation energy is relative to distorted bcc Eu (antiferromagnetic in r²SCAN+rVV10), H₂ molecules, graphite and O₂ molecules.", "Its Eu has a moment of about 6 μB, which marks it as trivalent, or nearly so. The real trivalent ion has no moment in its ground state, since its orbital moment, which is left out here, cancels its spin. r²SCAN+rVV10 also puts its one empty majority-spin 4f level at or just above the Fermi level, which closes any real gap or makes it far too narrow.", "The magnetic order is undecided, since the lowest states are too close to rank with confidence.", "The gap depends on the order: in r²SCAN+rVV10 and on the same k-points, another state, with opposed spins and no net moment, has a gap that is 0.05 eV wider.", "The band gap is direct, at the zone-boundary point k = (0, 0.5, −0.5). Both edges of the gap belong to the majority spin. The valence bands are as high at the zone-boundary point k = (0, 0.5, 0), to within 0.01 eV. The conduction bands are as low at the zone-boundary point k = (0, 0, 0.5), to within 0.01 eV. Here k is in the reciprocal axes of the conventional cell."]}, "run_times": {"relaxation_and_ground_state": ["The learned potential PET-OMat, first guess at the structure, which DFT may not use (70 atoms): 44 s on 4 vCPUs (AMD EPYC).", "r²SCAN+rVV10 single point, 49 runs (spin-polarised): from 32 s (70 atoms, 18 k-points) to 3.0 min (70 atoms, 64 k-points) on 16 vCPUs (AMD EPYC), summing to 49 min.", "r²SCAN+rVV10 relaxation, 3 runs (70 atoms, spin-polarised): from 55 s (36 k-points, 2 steps) to 4.2 min (60 k-points, 10 steps) on 16 vCPUs (AMD EPYC), summing to 6.7 min.", "r²SCAN+rVV10 single point with band energies, 2 runs (70 atoms, 64 k-points, spin-polarised): 1.9 min (bands at 38 k-points) and 2.8 min (bands at 100 k-points) on 16 vCPUs (AMD EPYC).", "Together these used 16 vCPU-hours."]}}